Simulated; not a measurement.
{"material": "amorphous SiO₂/largely crystalline HfO₂ with an oxide layer of 50% Lu and 50% Tl", "family": "dipole layers between amorphous silica and largely crystalline hafnia", "design": {"dopant": "Tl", "codopant": "Lu", "share": 50}, "added_cations_1e14_per_cm2": {"Lu": 3.63, "Tl": 3.63}, "method": "Learned potentials made this structure. NEP89 quenched the two films, and PET-MAD relaxed them, and then, with every mass set to 25 u, melted the middle of the stack at 5000 K, held it at 3200 K for 4.5 ps, cooled it to 1400 K in 9 ps and then to 100 K, and relaxed it. r²SCAN at 500 eV (PAW, Γ point, dipole correction) then relaxed it for up to 12 steps, towards 0.12 eV/Å. Atoms tagged 0 stayed where the potentials put them, and those tagged 2 moved as one body. The undoped stacks' and crystalline oxides' values were calculated beforehand in the DFT code, with the same PAW files. A threshold shift is the vacuum step of a blank, which is the same stack with a layer of HfO₂, less this stack's.", "check_against_measurements": "This method missed its check: for six elements, differences between mean shifts were 0.32 V off, where 0.25 was allowed and predicting no change gives 0.44. That supports a large change's direction, and not its size. The other quantities are unchecked. No measured shift was compared for Lu. No measured shift was compared for Tl.", "limits": "There is no silicon channel, gate metal or fixed charge, and the layer was put at the interface by hand. The potentials have no explicit long-range electrostatics. PET-MAD's energies favour large dipoles more than r²SCAN's do, so it probably exaggerates differences between layers. The slab's free faces can set its gap. The melt's height is fixed by an assumed volume for each oxide, which the added thickness mostly repeats.", "note": "This is one small glass. Its step scatters from glass to glass by 0.6 to 1.2 V, depending on the layer, so only the mean of many is a prediction. A state's shares are as the DFT code divides it among the atoms, and another division would give other shares.", "zero_of_the_shifts": "The blank only adds HfO₂ to HfO₂, which should shift nothing, yet its vacuum step lies 0.26 ± 0.05 V from that of the stack with no layer, for an unknown cause. So the zero of these shifts is unsure by about that much, and those from the blank were mostly more negative than the measured ones.", "threshold_shift_of_all_cells_V": {"mean": -0.734, "standard_error": 0.084, "cells": 125, "mean_from_the_stack_with_no_layer": -0.454}, "r2SCAN": {"vacuum_step_hafnia_less_silica_eV": -2.356, "slab_gap_eV": 2.437, "highest_filled_state_shares": {"Si": 0.02, "O": 0.58, "Hf": 0.01, "Lu": 0.01, "Tl": 0.38}, "lowest_empty_state_shares": {"Si": 0.0, "O": 0.41, "Hf": 0.59, "Lu": 0.0, "Tl": 0.0}, "threshold_shift_V": 0.983, "largest_force_left_eV_per_angstrom": 0.843, "dopants": {"Lu": {"effective_coordination_number": 5.16, "oxygen_bond_angstrom": 2.222, "share_of_its_oxygens_on_Si": 0.47, "share_of_its_oxygens_on_Hf": 0.58}, "Tl": {"effective_coordination_number": 5.29, "oxygen_bond_angstrom": 2.838, "share_of_its_oxygens_on_Si": 0.7, "share_of_its_oxygens_on_Hf": 0.4}}, "Si_O_Si_bridges": 41, "oxygens_on_one_Si": 14, "O_O_bonds": 0}, "structure_from_the_learned_potentials": {"cell_angstrom": [10.5, 10.5, 29.0], "elements": "Si Si Si O Si O Si O O O O Si Si Si Si O O Si O Si Si O O Si O Si O O Si O O Si O Si O Si Si O Si Si Si O O O O O O O O Si O O O O Si O O O O O O O O O O O O O O O O O O Hf Hf O O O O O O O O O Hf O O O O O O O O Hf O O O Hf O Hf O O Hf O Hf Hf Hf O O O Hf O O Hf Hf O O Hf O O Hf Hf O O O Hf Hf O O Hf Hf O Hf O O O O Hf Hf O O Hf O O Lu Tl Tl O O O Lu O O Tl O O Tl O Lu Lu", "tags": "1011110001110111010111011010011010000100011100000101010010010000010101112111121121112221222121112212112211222222221122221121211112112121121212211111111111111111", "positions_angstrom": [[4.834, 5.767, 13.342], [4.583, 10.281, 6.125], [4.582, 6.183, 10.467], [0.714, 10.175, 11.26], [8.061, 0.215, 13.269], [5.22, 4.676, 10.407], [7.96, 3.932, 8.511], [3.571, 0.845, 5.367], [2.392, 4.998, 7.629], [0.52, 4.562, 10.798], [5.74, 6.983, 9.639], [8.597, 8.528, 15.211], [2.43, 1.911, 5.884], [1.924, 0.768, 11.156], [4.566, 3.21, 10.415], [2.977, 0.664, 9.866], [4.439, 0.126, 7.728], [1.509, 3.462, 11.451], [9.932, 1.533, 7.383], [8.471, 5.685, 15.384], [9.405, 4.737, 10.913], [4.439, 6.671, 11.998], [4.771, 2.489, 8.906], [9.657, 10.089, 10.75], [3.023, 3.51, 10.845], [3.667, 1.329, 8.529], [3.191, 6.338, 9.695], [2.744, 3.464, 5.456], [8.448, 7.494, 6.682], [8.972, 9.787, 14.283], [2.849, 0.843, 12.477], [3.612, 7.319, 6.412], [1.465, 3.37, 13.073], [7.721, 10.218, 5.943], [0.664, 5.128, 5.763], [2.115, 6.365, 8.46], [6.062, 6.389, 8.15], [9.076, 4.374, 12.446], [2.249, 4.91, 6.004], [8.604, 1.15, 8.237], [9.87, 1.815, 5.779], [5.26, 2.393, 11.672], [9.645, 8.577, 10.286], [8.982, 6.166, 10.266], [9.361, 3.34, 5.442], [0.924, 1.578, 5.315], [7.606, 2.42, 8.052], [9.434, 7.773, 7.96], [8.337, 8.736, 5.641], [9.822, 7.27, 9.423], [4.711, 6.505, 7.29], [8.382, 3.75, 10.077], [7.852, 10.403, 7.556], [8.432, 10.132, 11.818], [9.651, 4.77, 6.186], [9.295, 4.494, 7.758], [0.766, 6.633, 9.237], [6.132, 10.405, 5.598], [3.072, 6.178, 5.356], [6.413, 5.434, 13.259], [4.128, 8.732, 5.826], [7.008, 7.414, 7.376], [8.808, 6.131, 5.851], [6.715, 4.896, 8.14], [2.352, 7.602, 7.422], [8.559, 1.753, 13.304], [8.712, 0.802, 5.2], [3.926, 4.462, 13.475], [2.51, 1.845, 7.511], [9.168, 0.698, 9.676], [4.14, 1.454, 16.099], [0.964, 2.053, 10.885], [8.657, 1.766, 23.727], [1.568, 6.894, 20.014], [6.755, 3.378, 19.628], [0.457, 6.973, 18.327], [0.672, 1.731, 20.21], [8.627, 3.517, 21.772], [5.339, 1.831, 20.102], [7.63, 1.588, 16.512], [0.972, 8.752, 23.8], [2.597, 8.486, 19.432], [5.405, 7.238, 18.183], [7.055, 8.73, 15.769], [4.782, 5.254, 22.256], [8.661, 8.759, 23.736], [8.624, 0.006, 21.78], [4.6, 6.722, 14.646], [5.901, 3.508, 21.96], [3.411, 1.759, 23.739], [8.63, 7.016, 21.771], [5.371, 8.826, 20.192], [0.657, 7.011, 21.971], [1.528, 3.63, 19.872], [3.011, 0.251, 18.628], [0.319, 3.601, 18.231], [3.413, 8.75, 23.727], [7.371, 7.008, 23.353], [8.156, 3.865, 18.123], [10.037, 5.263, 22.258], [8.325, 6.746, 18.7], [6.501, 0.057, 13.652], [7.366, 3.512, 23.353], [3.378, 6.988, 21.779], [6.683, 7.153, 19.774], [1.361, 10.398, 19.785], [10.037, 8.758, 22.269], [3.372, 0.011, 21.782], [3.372, 3.499, 21.773], [3.411, 5.246, 23.733], [10.038, 1.76, 22.265], [0.97, 1.76, 23.795], [0.968, 5.26, 23.791], [7.369, 0.01, 23.361], [4.251, 9.066, 18.435], [8.602, 7.051, 14.504], [0.649, 3.51, 21.974], [2.122, 0.006, 23.37], [6.222, 8.756, 23.784], [0.65, 0.007, 21.987], [6.871, 3.387, 16.21], [5.657, 7.336, 16.146], [6.216, 5.259, 23.782], [0.014, 5.233, 20.208], [8.658, 5.267, 23.723], [9.666, 5.272, 18.266], [4.251, 1.79, 18.066], [7.959, 1.651, 19.523], [4.473, 8.967, 16.44], [2.121, 7.002, 23.363], [9.574, 8.507, 18.44], [9.793, 5.599, 16.303], [4.78, 1.76, 22.262], [5.692, 0.098, 18.179], [6.218, 1.765, 23.786], [6.219, 5.252, 20.136], [0.017, 10.412, 18.279], [4.789, 8.754, 22.26], [6.777, 0.143, 19.944], [5.896, 0.009, 21.976], [7.836, 9.063, 19.359], [2.121, 3.506, 23.361], [5.903, 7.004, 21.962], [2.619, 5.322, 19.752], [5.973, 0.275, 15.745], [1.357, 10.399, 15.557], [5.308, 9.805, 11.303], [9.567, 8.607, 16.467], [5.667, 3.313, 17.896], [5.883, 2.687, 14.641], [9.532, 1.863, 17.725], [0.11, 2.052, 15.859], [8.377, 4.118, 14.903], [7.039, 3.482, 12.688], [2.81, 2.964, 18.525], [7.019, 5.714, 16.188], [2.034, 4.072, 16.299], [0.119, 8.747, 20.235], [3.933, 2.427, 13.566], [10.081, 2.998, 14.058]]}, "structure_after_r2SCAN": {"cell_angstrom": [10.5, 10.5, 29.0], "elements": "Si Si Si O Si O Si O O O O Si Si Si Si O O Si O Si Si O O Si O Si O O Si O O Si O Si O Si Si O Si Si Si O O O O O O O O Si O O O O Si O O O O O O O O O O O O O O O O O O Hf Hf O O O O O O O O O Hf O O O O O O O O Hf O O O Hf O Hf O O Hf O Hf Hf Hf O O O Hf O O Hf Hf O O Hf O O Hf Hf O O O Hf Hf O O Hf Hf O Hf O O O O Hf Hf O O Hf O O Lu Tl Tl O O O Lu O O Tl O O Tl O Lu Lu", "tags": "1011110001110111010111011010011010000100011100000101010010010000010101112111121121112221222121112212112211222222221122221121211112112121121212211111111111111111", "positions_angstrom": [[4.481, 6.17, 13.516], [4.583, 10.281, 6.125], [4.565, 6.23, 10.484], [0.713, 10.172, 11.249], [8.184, 0.435, 13.269], [5.162, 4.705, 10.433], [7.96, 3.932, 8.511], [3.571, 0.845, 5.367], [2.392, 4.998, 7.629], [0.484, 4.531, 10.55], [5.746, 6.98, 9.639], [8.441, 8.713, 15.202], [2.43, 1.911, 5.884], [1.906, 0.779, 11.16], [4.466, 3.248, 10.364], [2.977, 0.671, 9.876], [4.439, 0.126, 7.728], [1.465, 3.496, 11.281], [9.932, 1.533, 7.383], [8.406, 5.907, 15.43], [9.424, 4.814, 10.865], [4.392, 6.8, 11.987], [4.771, 2.489, 8.906], [9.65, 10.12, 10.764], [2.912, 3.631, 10.576], [3.667, 1.329, 8.529], [3.192, 6.382, 9.682], [2.744, 3.464, 5.456], [8.448, 7.494, 6.682], [8.978, 9.928, 14.317], [2.736, 0.87, 12.543], [3.612, 7.319, 6.412], [1.525, 3.471, 12.909], [7.721, 10.218, 5.943], [0.664, 5.128, 5.763], [2.115, 6.365, 8.46], [6.062, 6.389, 8.15], [9.3, 4.718, 12.433], [2.249, 4.91, 6.004], [8.604, 1.15, 8.237], [9.87, 1.815, 5.779], [4.93, 2.335, 11.611], [9.598, 8.614, 10.29], [8.951, 6.206, 10.182], [9.361, 3.34, 5.442], [0.924, 1.578, 5.315], [7.606, 2.42, 8.052], [9.434, 7.773, 7.96], [8.337, 8.736, 5.641], [9.826, 7.317, 9.424], [4.711, 6.505, 7.29], [8.387, 3.794, 10.077], [7.852, 10.403, 7.556], [8.449, 10.212, 11.846], [9.651, 4.77, 6.186], [9.295, 4.494, 7.758], [0.784, 6.71, 9.245], [6.132, 10.405, 5.598], [3.072, 6.178, 5.356], [6.026, 6.307, 14.041], [4.128, 8.732, 5.826], [7.008, 7.414, 7.376], [8.808, 6.131, 5.851], [6.715, 4.896, 8.14], [2.352, 7.602, 7.422], [8.897, 1.846, 13.266], [8.712, 0.802, 5.2], [3.933, 4.671, 13.457], [2.51, 1.845, 7.511], [9.16, 0.712, 9.673], [3.932, 1.503, 16.128], [0.954, 2.045, 10.821], [8.841, 2.001, 23.728], [1.577, 7.119, 19.929], [6.71, 3.602, 19.536], [0.412, 7.194, 18.3], [0.72, 1.952, 20.237], [8.81, 3.751, 21.773], [5.347, 2.049, 20.109], [7.621, 1.828, 16.456], [1.156, 8.987, 23.801], [2.587, 8.659, 19.247], [5.426, 7.489, 18.024], [6.858, 8.925, 15.526], [4.965, 5.489, 22.258], [8.844, 8.993, 23.737], [8.808, 0.24, 21.781], [3.837, 7.04, 14.742], [6.085, 3.742, 21.961], [3.595, 1.993, 23.74], [8.814, 7.251, 21.772], [5.341, 9.047, 20.151], [0.84, 7.245, 21.972], [1.53, 3.853, 19.808], [3.07, 0.47, 18.732], [0.273, 3.813, 18.248], [3.596, 8.984, 23.728], [7.554, 7.242, 23.354], [8.131, 4.081, 18.143], [10.221, 5.497, 22.259], [8.335, 6.938, 18.834], [6.612, 0.413, 13.627], [7.549, 3.746, 23.354], [3.562, 7.222, 21.78], [6.574, 7.36, 19.627], [1.361, 10.629, 19.703], [10.221, 8.992, 22.271], [3.555, 0.246, 21.783], [3.556, 3.733, 21.774], [3.594, 5.48, 23.734], [10.221, 1.994, 22.266], [1.154, 1.995, 23.796], [1.151, 5.495, 23.792], [7.552, 0.244, 23.362], [4.261, 9.26, 18.285], [8.623, 7.244, 14.535], [0.833, 3.744, 21.975], [2.306, 0.24, 23.371], [6.405, 8.99, 23.785], [0.834, 0.242, 21.988], [6.816, 3.612, 16.133], [5.479, 7.443, 15.84], [6.4, 5.493, 23.783], [0.06, 5.468, 20.204], [8.841, 5.501, 23.724], [9.626, 5.483, 18.26], [4.185, 1.993, 17.992], [7.925, 1.869, 19.489], [4.421, 9.185, 16.327], [2.304, 7.236, 23.364], [9.535, 8.724, 18.47], [9.764, 5.765, 16.314], [4.964, 1.994, 22.264], [5.688, 0.323, 18.093], [6.402, 1.999, 23.787], [6.088, 5.472, 20.125], [-0.006, 10.636, 18.263], [4.972, 8.988, 22.261], [6.73, 0.376, 19.846], [6.08, 0.243, 21.977], [7.811, 9.267, 19.406], [2.305, 3.74, 23.362], [6.086, 7.239, 21.963], [2.636, 5.542, 19.747], [5.9, 0.541, 15.656], [1.417, 10.656, 15.017], [5.467, 10.171, 11.316], [9.23, 8.801, 16.578], [5.625, 3.495, 17.856], [5.64, 2.82, 14.85], [9.544, 2.083, 17.563], [0.155, 2.424, 15.803], [8.289, 4.373, 14.869], [6.841, 4.101, 12.568], [2.772, 3.193, 18.454], [7.037, 5.967, 16.352], [1.957, 4.269, 16.172], [0.188, 8.969, 20.237], [3.833, 2.631, 13.461], [10.065, 3.338, 13.923]]}, "run_times": ["melt and quench of 2 cells with the learned potential PET-MAD, 64 runs (160 atoms): 1,968 to 5,215 s each on 4 vCPUs (AMD EPYC, Intel Xeon).", "r²SCAN relaxation, 125 runs (160 atoms): 128 to 1,288 s each on 16 vCPUs (AMD EPYC, Intel Xeon).", "HSE06 single point, 4 runs (160 atoms): 514 to 918 s each on 16 vCPUs (AMD EPYC, Intel Xeon)."]}